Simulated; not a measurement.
{"fragment": "Al(N(CH3)2)Cl", "formula": "AlC2H6NCl", "face": "NiAl(110)", "about": "Part of a network of reactions for the thermal atomic layer deposition of NiAl on itself. The slab was cut from the crystal at rev-vdW-DF2's lattice (a = 2.881 Å), and is 6.2 Å thick, with its lowest 50% of atoms held and Al and Ni outermost. In rev-vdW-DF2 it had the lowest surface energy of 8 endings of 5 low-index faces that aren't polar, each in its smallest cell, at chemical potentials midway between those of the film's equilibria with its two neighbouring solids. In rev-vdW-DF2's tests of this slab with Cl, CO and an adatom, a finer k-mesh than the energies' moved an energy of adsorption by up to 0.02 eV (1.2%), a wider cell (where the site was the same) by 0.01 eV (1.1%), and more held layers by 0.04 eV (2.9%), where the percentages are of those energies' mean size.", "method": "Plane-wave PAW DFT. rev-vdW-DF2 made the structures and vibrations, from starts that learned potentials proposed, and r²SCAN+rVV10, optB88-vdW and RPBE are single points on those structures. optB88-vdW is close kin to rev-vdW-DF2, so their agreement shows little, and RPBE has no dispersion, so it binds large fragments too weakly. A star marks what is adsorbed. Each fragment is alone in its cell on a clean face, where a film that grows is crowded and rough. Energies are electronic, with no zero-point energy unless they say so. The slab is Al32Ni32, with its lowest 32 atoms held, in a cell of 0.94 nm² by 25 Å, with a dipole correction. Its k-mesh is 2×2 shifted for structures and 3×3 for energies, which are extrapolated from a Gaussian smearing of 0.2 eV. Each energy had a search for lower electronic states. rev-vdW-DF2's also tested for a magnet, and the other methods have spin only where it found one. Free molecules and solids were relaxed in rev-vdW-DF2 too, in cells and meshes of their own, and each method has one cutoff for them and the slab. Atoms count as bonded within 1.22 times the sum of their covalent radii plus 0.1 Å, and hollows of different stacking aren't told apart. Wavenumbers are with the slab held still, so by the reduced mass the stretch of a bond to one of its atoms is too low, by up to about half where that atom is much the lighter.", "search": "The learned potential PET-MAD relaxed 112 starts, which were made by docking it at random sites. It then tried 96 changes to the lowest. Another learned potential relaxed 144 more starts. DFT relaxed 2 of the proposed structures.", "known_errors": ["Against 9 binding energies of H, O and small molecules on Ru, Rh and Ir, derived from measurements, the mean absolute error was 0.33 eV (29% of the mean size) in rev-vdW-DF2, 0.49 (43%) in r²SCAN+rVV10, 0.33 (29%) in optB88-vdW and 0.29 (25%) in RPBE. In rev-vdW-DF2, all of them were too strong. RPBE's error is mostly that of NH₃ and two alkanes, which it binds too weakly or not at all. In rev-vdW-DF2, 7 differences between them of over 0.2 eV (0.61 on average) were 25% off, and 100% had the right sign. So rev-vdW-DF2 missed our pass mark (0.2 eV and 25%, with differences under 50% off and 85% right in sign). Trends between faces are barely tested. No measured case had a halogen, a precursor or a large ligand, or was on Mo or a compound.", "In all 26 whole reactions that were checked against tabulated enthalpies (of metal halides, carbonyls and RuO₄), all four methods put the way from the gaseous precursor to the film too far uphill, by a mean 1.6 to 1.9 eV a molecule (47% to 57% of the mean size). Their spread doesn't show this error, and how it's shared among the steps is unknown.", "A random 75 early fragments were searched again, about three times as hard and from another seed. In rev-vdW-DF2 that found a state over 0.1 eV lower (3% of a mean formation energy) in 6 of them, by at most 0.8 eV. The larger ones among them had had about 50 to 65 starts on PET-MAD, where later ones have 112."], "first_starts_that_became_something_else_on_PET-MAD": {"Al(N(CH3)2)* + Cl*": 4}, "formation_energy_eV": {"reaction": "Al(solid) + 2 CH4(g) + NH3(g) + HCl(g) → Al(N(CH3)2)Cl* + 3 H2(g)", "rev-vdW-DF2": -1.36, "r²SCAN+rVV10": -1.35, "optB88-vdW": -1.62, "RPBE": 0.06, "range": "1.68 eV, 153% of their mean size (0.27 eV without RPBE)", "signs": "differ, but only by RPBE's"}, "in_rev-vdW-DF2": {"bonded": "Al to 2 Al and 2 Ni; N to 1 Al", "bonds_to_the_slab_Å": {"Al1–Ni(s)": [2.43, 2.44], "Al1–Al(s)": [2.72, 2.84], "N6–Al(s)": [2.06]}, "own_bonds_Å": {"Al1–N6": 1.93, "C2–N6": 1.48, "N6–C7": 1.48, "Al1–Cl11": 2.14}, "bader_charge_e": 0.2, "bader_charges_e": {"Al1": 1.89, "C2": 0.29, "N6": -1.5, "C7": 0.29, "Cl11": -0.82}, "work_function_eV": {"clean": 4.89, "with_it": 4.66}, "d_band_centre_of_the_bonded_atoms_when_clean_eV": -1.53, "largest_move_of_a_slab_atom_Å": 0.3, "poses_and_their_eV_above_it_on_the_structures_mesh": [["Al to 2 Al and 2 Ni; N to 1 Al", 0.0], ["Al to 2 Al and 2 Ni; Cl to 1 Al", 0.57]], "structure_Å": "Al1 0.00 0.00 1.86; C2 1.23 -2.35 3.02; H3 2.09 -3.04 2.98; H4 0.99 -2.13 4.08; H5 0.35 -2.85 2.58; N6 1.53 -1.09 2.30; C7 2.62 -0.39 3.03; H8 3.55 -0.98 2.98; H9 2.34 -0.25 4.08; H10 2.81 0.60 2.59; Cl11 -0.97 0.68 3.63; Al(s) -1.72 1.22 -0.05; Al(s) 1.80 -1.27 0.27; Ni(s) -0.80 -1.12 -0.15; Ni(s) 0.79 1.13 -0.15"}, "run_times": ["a search for a fragment's poses with the learned potential PET-MAD (75 atoms): 423 s on 16 vCPUs (AMD EPYC).", "relaxations with a learned potential, and not DFT (75 atoms): 32 s on one shared H100.", "rev-vdW-DF2 relaxation of a slab, 3 runs (64 to 75 atoms): 23 to 334 s each on 16 vCPUs (AMD EPYC, Intel Xeon).", "rev-vdW-DF2 single point on a slab, with a search for lower electronic states, 3 runs (64 to 75 atoms): 12 to 667 s each on 16 vCPUs (AMD EPYC, Intel Xeon).", "r²SCAN+rVV10 single point on a slab, with a search for lower electronic states, 2 runs (64 to 75 atoms): 68 to 110 s each on 16 vCPUs (AMD EPYC).", "optB88-vdW single point on a slab, with a search for lower electronic states, 2 runs (64 to 75 atoms): 25 to 37 s each on 16 vCPUs (AMD EPYC).", "RPBE single point on a slab, with a search for lower electronic states, 2 runs (64 to 75 atoms): 17 to 23 s each on 16 vCPUs (AMD EPYC).", "rev-vdW-DF2 force constants of an adsorbate by finite differences in the DFT code, 2 runs (75 atoms): 478 to 852 s each on 16 vCPUs (AMD EPYC, Intel Xeon)."]}